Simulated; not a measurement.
{"formula": "HfTiNbAu", "space_group": "P4mm", "property": "Mössbauer parameters", "of": {"nucleus": "197Au"}, "method": {"name": "r²SCAN", "program": "dft", "known_error": "Those of linear gold(I) were 11 to 38% too small, and those of square-planar gold(III) up to 1.9 mm/s off, most of all where the measured one is near zero."}, "notes": ["Spin–orbit coupling is left out, which can move the gradients at and beside Hf and Au. In our tests it moved some heavy elements' by next to nothing, and Bi's in Bi₂Se₃ by over half.", "The line was fitted to shifts from −1.47 to +2.45 mm/s, so one outside that range may be further off."], "structure": {"cell": {"a": 3.346, "c": 6.525}, "sites": [["Hf", "1a", 0, 0, 0], ["Ti", "1a", 0, 0, 0.4866], ["Nb", "1b", 0.5, 0.5, 0.2605], ["Au", "1b", 0.5, 0.5, 0.7381]], "relaxed_in": "r²SCAN", "starting_structure": "a calculated one from the Alexandria database"}, "values": {"sites": {"Au": {"isomer_shift_mm_per_s": null, "quadrupole_splitting_mm_per_s": -3.0, "Vzz_1e21_V_per_m2": -28.3, "asymmetry": 0, "Vzz_axis": "along c (towards a neighbouring Nb)"}}}, "ground_state": {"method": "r²SCAN", "program": "dft", "energy_above_hull_meV_per_atom": 66, "magnetic_order": "none"}, "notes_on_the_results": {"notes": ["The parameters are for atoms at rest. Velocities are for the γ ray of 77.3 keV. The splitting has the sign of eQVzz, for the ground level's tabulated quadrupole moment Q of +547 mb (Stone, IAEA, INDC(NDS)-0833, 2021).", "At Au the isomer shift comes out as +5.66 mm/s.", "By Löwdin's projections in the DFT code, Au's d orbitals hold 9.53 electrons, and dxy + dx²−y² − (dxz + dyz)/2 − dz² is +0.04, with z along the axis of Vzz. These counts move charge from anions to cations, so they compare only between sites with like neighbours, and to about 0.03 electron. A positive imbalance makes Vzz more positive, but uneven p orbitals, which aren't counted, often outweigh it.", "The isomer shift is against a source in Pt, from the density at the nucleus by a straight line that is fitted to the measured shifts of 12 sites. It misses those by nearly a fifth of their range, so the shift isn't given as a value."]}, "run_times": {"this_property": ["r²SCAN single point with electric field gradients (4 atoms, 13,750 k-points): 6.9 min on 4 vCPUs (Intel Xeon).", "r²SCAN single point with electric field gradients on a coarser k-mesh as a check (4 atoms, 5,202 k-points): 73 s on 4 vCPUs (Intel Xeon).", "r²SCAN single point (4 atoms, 2,744 k-points): 41 s on 4 vCPUs (AMD EPYC).", "Together these used 35 vCPU-minutes."]}}